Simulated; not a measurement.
{"formula": "BaSb2F12", "space_group": "P-1", "property": "one free layer's structure and bands, and the energy to peel it off the crystal", "method": {"name": "r²SCAN+rVV10, with HSE06 for the gap that is marked so", "program": "dft", "known_error": "In our tests its exfoliation energies lay within the wide scatter of measurements for three crystals and 35% under the one measurement for a fourth, the gaps of 11 monolayers were on average a fifth narrower than tunnelling spectra give on a substrate (which itself narrows them), and the ionisation energies of three dichalcogenides were within 0.15 eV of the usual values on a substrate, so that with the narrow gaps their affinities came out 0.4 to 0.6 eV too large, while wide-gap BN's ionisation energy was 1.5 eV too small. Those tests were all without HSE06."}, "notes": ["Here k is in the reciprocal vectors of the layer's cell.", "The layer's other figures leave out spin–orbit coupling.", "The shortest contact between the crystal's layers is F–F.", "The layer was relaxed with about 14 Å of vacuum between its images, keeping its symmetry, and wasn't tested for distortions or unstable vibrations. Its cell is converged to about 0.3% by its stress, with any steps made between relaxations in fixed cells.", "The space group and the ground state are the bulk crystal's, as are the sizes of the errors in the later notes, though their warnings about the method hold for the layer too.", "The remaining notes are on the crystal's structure and ground state.", "The gap of a halide in r²SCAN+rVV10 is typically 25 to 35% too narrow, by our tests."], "caution": "Some of these results are doubtful; see the notes after them.", "structure": {"free_layer": {"layer_group_in_its_standard_setting": "p-1", "cell": {"a": 4.907, "b": 4.91, "gamma": 97.0}, "columns": ["element", "x", "y", "height_Å"], "atoms": [["Ba", 0.0, 0.5, 0.0], ["Sb", 0.431, 0.9202, -2.453], ["Sb", 0.569, 0.0798, 2.453], ["F", 0.2879, 0.0805, -3.924], ["F", 0.7221, 0.7949, -3.354], ["F", 0.1999, 0.5814, -2.585], ["F", 0.6473, 0.2485, -1.897], ["F", 0.1417, 0.0228, -1.293], ["F", 0.5506, 0.7548, -0.815], ["F", 0.4494, 0.2452, 0.815], ["F", 0.8583, 0.9772, 1.293], ["F", 0.3527, 0.7516, 1.897], ["F", 0.8001, 0.4186, 2.585], ["F", 0.2779, 0.2051, 3.354], ["F", 0.7121, 0.9195, 3.924]], "relaxed_in": "r²SCAN+rVV10"}, "bulk_crystal": {"cell": {"a": 4.916, "b": 4.923, "c": 8.864, "alpha": 101.96, "beta": 91.98, "gamma": 96.95}, "sites": [["Ba", "1a", 0, 0, 0], ["Sb", "2i", 0.4023, 0.3105, 0.7181], ["F", "2i", 0.1253, 0.4637, 0.8501], ["F", "2i", 0.1724, 0.9657, 0.7027], ["F", "2i", 0.2405, 0.4017, 0.547], ["F", "2i", 0.3116, 0.8524, 0.3812], ["F", "2i", 0.3781, 0.336, 0.2176], ["F", "2i", 0.4593, 0.7797, 0.092]], "relaxed_in": "r²SCAN+rVV10", "starting_structure": "a calculated one from the Materials Project"}}, "values": {"exfoliation_energy_meV_per_Å2": 17.6, "exfoliation_energy_meV_per_atom": 28, "layer_band_gap_eV": 6.16, "layer_gap_is_direct": null, "layer_least_direct_gap_eV": 6.2, "layer_least_direct_gap_at": "Γ", "layer_band_gap_hse06_eV": 7.67, "layer_band_gap_with_spin_orbit_eV": 6.17, "layer_ionisation_energy_eV": 11.24, "layer_electron_affinity_eV": 5.08, "layer_magnetic_order": "none", "layer_thickness_between_outermost_nuclei_Å": 7.85, "layer_strain_when_freed_percent": {"least": -0.3, "greatest": -0.2}, "layer_spacing_in_the_crystal_Å": 8.65, "shortest_contact_between_layers_Å": 2.79}, "ground_state": {"method": "r²SCAN+rVV10", "program": "dft", "energy_above_hull_meV_per_atom": 0, "magnetic_order": "none"}, "notes_on_the_results": {"notes": ["The layer's gap comes out indirect, with its valence top at k = (0.5, −0.5) and its conduction bottom at Γ, but by under 0.1 eV, too little for the method to settle.", "In HSE06, by the DFT code, at the same positions and without spin–orbit coupling, the layer's gap is 7.67 eV, direct or nearly so. The crystal's gap in HSE06 is 7.38 eV.", "In the DFT code's r²SCAN+rVV10, the layer's gap is 6.17 eV with spin–orbit coupling and 6.16 eV without.", "The remaining notes are on the crystal's structure and ground state.", "The crystal's relaxation began in space group P1 with 15 atoms in the primitive cell, and ended within 0.03 Å of the higher symmetry of space group P-1."]}, "run_times": {"this_property": ["r²SCAN+rVV10 single point, 5 runs (15 atoms): from 7 s (25 k-points, cell with vacuum) to 12 s (100 k-points) on 16 vCPUs, summing to 47 s.", "r²SCAN+rVV10 single point (15 atoms, 16 k-points, cell with vacuum): 18 s on 4 vCPUs (AMD EPYC).", "r²SCAN+rVV10 relaxation in a fixed cell, 5 runs (15 atoms, 25 k-points, cell with vacuum): from 8 s (4 steps) to 13 s (5 steps) on 16 vCPUs, summing to 49 s.", "r²SCAN+rVV10 single point with band energies, 4 runs (15 atoms, 25 k-points, cell with vacuum): from 9 s (bands at 28 k-points) to 28 s (bands at 87 k-points) on 16 vCPUs (AMD EPYC), summing to 77 s.", "HSE06 single point with band energies (15 atoms, 16 k-points, bands at 2 k-points, cell with vacuum): 19 s on 32 vCPUs (AMD EPYC).", "HSE06 single point with band energies (15 atoms, 24 k-points, bands at 3 k-points): 20 s on 16 vCPUs (AMD EPYC).", "r²SCAN+rVV10+SOC single point with band energies (15 atoms, 16 k-points, bands at 13 k-points, cell with vacuum): 23 s on 16 vCPUs (AMD EPYC).", "Together these used 69 vCPU-minutes."]}}